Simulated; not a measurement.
{"fragment": "WO2Cl2", "formula": "WO2Cl2", "covered_by": "N(CH3)2*, 5 in the cell, or 4.0 a nm²", "face": "tetragonal WSi₂(112)", "about": "Part of a network of reactions for the thermal atomic layer deposition of WSi2 on itself. The slab was cut from the crystal at rev-vdW-DF2's lattice (a = 3.226, c = 7.858 Å), and is 8.4 Å thick, with its lowest 57% of atoms held and Si outermost. In rev-vdW-DF2 it had the lowest surface energy of 19 endings of 9 low-index faces that aren't polar, each in its smallest cell, at chemical potentials midway between those of the film's equilibria with its two neighbouring solids. In rev-vdW-DF2's tests of this slab with Cl, CO and an adatom, a finer k-mesh than the energies' moved an energy of adsorption by up to 0.005 eV (0.3%), a wider cell (where the site was the same) by 0.04 eV (2.4%), and more held layers by 0.09 eV (5.5%), where the percentages are of those energies' mean size. Its outer atoms shift off their symmetric places, in patterns that lie within 0.02 eV a cell of one another. The film is taken to be this form of the crystal, though it may grow in another, or be amorphous.", "method": "Plane-wave PAW DFT in our DFT code. rev-vdW-DF2 made the structures and vibrations, from starts that learned potentials proposed, and r²SCAN+rVV10, optB88-vdW and RPBE are single points on those structures. optB88-vdW is close kin to rev-vdW-DF2, so their agreement shows little. RPBE has no dispersion, so it binds large fragments too weakly, to the slab and to each other. A star marks what is adsorbed. Energies are electronic, with no zero-point energy unless they say so. PET-MAD ran with D3 dispersion. The slab is W24Si60, with its lowest 48 atoms held, in a cell of 1.24 nm² by 30 Å, with a dipole correction. Its k-mesh is 2×2 shifted for structures and 3×3 for energies, which are extrapolated from a Gaussian smearing of 0.2 eV. Each energy had a search for lower electronic states. rev-vdW-DF2's also tested for a magnet, and the other methods have spin only where it found one. In a bond or a structure the slab's atoms are marked (s) and the layer's (l), and z is from the slab's highest atom under the layer alone. Atoms count as bonded within 1.22 times the sum of their covalent radii plus 0.1 Å, and hollows of different stacking aren't told apart. Wavenumbers are with the slab held still, so by the reduced mass the stretch of a bond to one of its atoms is too low, by up to about half where that atom is much the lighter. The layer is held still too, so the stretch of a heavy atom's bond to one of its light atoms can be several times too low. The layer's copies are spectators, and whatever the equation names is added to them. Every structure has that same count, which stay whole on the slab but are arranged anew, and its energy is taken against the layer alone, as its own search arranged it, which needn't be the lowest way. What is added can squeeze the spectators into the rest of a small cell, which can cost more than on a wide face at this coverage. Only a metal atom that is added, bare or in a complex, may bond to spectators, and not if one of its ligands is their like. Any other bond to one counts as another species, and so as another step. Whether such a layer would form, or last at a process's temperature, isn't tested here.", "the_layer_alone_in_rev-vdW-DF2": {"copies_by_their_bonds": {"N to 1 Si": 5}}, "known_errors": ["Against 9 binding energies of H, O and small molecules on Ru, Rh and Ir, derived from measurements, the mean absolute error was 0.33 eV (29% of the mean size) in rev-vdW-DF2, 0.49 (43%) in r²SCAN+rVV10, 0.33 (29%) in optB88-vdW and 0.29 (25%) in RPBE. In rev-vdW-DF2, all of them were too strong. RPBE's error is mostly that of NH₃ and two alkanes, which it binds too weakly or not at all. In rev-vdW-DF2, 7 differences between them of over 0.2 eV (0.61 on average) were 25% off, and 100% had the right sign. So rev-vdW-DF2 missed our pass mark (0.2 eV and 25%, with differences under 50% off and 85% right in sign). Trends between faces are barely tested. No measured case had a halogen, a precursor or a large ligand, or was on Mo or a compound.", "In all 26 whole reactions that were checked against tabulated enthalpies (of metal halides, carbonyls and RuO₄), all four methods put the way from the gaseous precursor to the film too far uphill, by a mean 1.6 to 1.9 eV a molecule (47% to 57% of the mean size). Their spread doesn't show this error, and how it's shared among the steps is unknown.", "That check is of clean faces. Among spectators only two values were checked, water's binding among O on Ru and CO's barrier to burning among O on Rh (with 0.44 of a layer, against the measured 0.5), and the mean absolute error was 0.18 eV (20% of the mean size) in rev-vdW-DF2, 0.33 (37%) in r²SCAN+rVV10, 0.18 (21%) in optB88-vdW and 0.27 (30%) in RPBE. These are too few for a pass.", "A lower arrangement may exist. A fragment that is no step's reactant has seldom had such a start.", "Of 161 random states and tops on covered faces, a search twice as long from another seed found one lower by over 0.1 eV for 29 (18%), by 1.12 eV at most, and only a higher one for 25. It found one for 1 of the 2 that had none.", "In 14 random cases with no spin in the narrower cells, VASP's r²SCAN+rVV10 gave the saddles' heights over their two ends within 0.008 eV of this program's on average (1.0% of their mean size), and 0.04 eV at worst."], "search": "The learned potential PET-MAD relaxed 56 starts, and then 48 changes to the lowest. The starts brought the free molecule down onto the layer or into a hole in it, or took its poses from the clean face, so a lower form may lie behind a barrier. Some were set aside, as one of the slab's atoms left its site (2 starts); a spectator rose out of contact with the slab (1 start). Another learned potential relaxed the lowest again. DFT relaxed 6 of the proposed structures.", "reaction": "WO2Cl2(g) → WO2Cl2*", "its_energy_eV": {"covered": {"rev-vdW-DF2": -1.49, "r²SCAN+rVV10": -1.97, "optB88-vdW": -1.62, "RPBE": 1.39, "range": "3.36 eV, 208% of their mean size (0.48 eV without RPBE)", "signs": "differ, but only by RPBE's"}, "clean": {"rev-vdW-DF2": -2.94, "r²SCAN+rVV10": -3.32, "optB88-vdW": -2.98, "RPBE": -1.45}}, "rise_from_the_clean_face_eV": {"rev-vdW-DF2": 1.45, "r²SCAN+rVV10": 1.35, "optB88-vdW": 1.36, "RPBE": 2.84, "range": "1.49 eV, 85% of their mean size (0.10 eV without RPBE)", "signs": "agree"}, "in_rev-vdW-DF2": {"bonded": "W to 2 Si and 1 W; O to 1 Si (×2)", "bonded_on_the_clean_face": "W to 3 Si and 1 W; O to 1 Si (×2)", "bonds_to_the_slab_Å": {"W1–W(s)": [2.52], "W1–Si(s)": [2.69, 2.79], "O4–Si(s)": [1.68], "O5–Si(s)": [1.69]}, "own_bonds_Å": {"W1–Cl2": 2.33, "W1–Cl3": 2.3, "W1–O4": 1.98, "W1–O5": 1.94}, "bader_charge_e": -2.0, "bader_charges_e": {"W1": 1.72, "Cl2": -0.52, "Cl3": -0.51, "O4": -1.36, "O5": -1.34}, "work_function_eV": {"the_layer_alone": 3.69, "with_it": 3.95}, "to_the_nearest_spectators_Å": ["Cl3–H(l) 2.44", "O4–H(l) 2.45", "O5–H(l) 2.46"], "structure_Å": "W1 0.00 0.00 1.27; Cl2 1.50 -1.59 2.07; Cl3 -1.42 1.46 2.35; O4 -1.39 -1.37 1.56; O5 1.47 1.23 1.56; W(s) -0.04 -0.02 -1.25; Si(s) 2.01 1.43 -0.03; Si(s) -1.67 -1.63 -0.08; H(l) -3.55 2.12 3.33; H(l) -2.20 -3.67 1.79; H(l) 2.41 2.81 3.20"}, "doubts": ["Some of these results are doubtful; see the notes after them."], "notes_on_the_results": {"doubts": ["WO2Cl2*, with the layer, moves an atom of the slab by about 1.14 Å, so it doesn't simply lie on the face as that was cut.", "On PET-MAD 13 of 112 starts of WO2Cl2* on the clean face broke up, so it may split as it lands. Its state is only the lowest that stayed whole."]}, "run_times": ["a search for a fragment's layers with the learned potential PET-MAD (165 atoms): 5,395 s on 16 vCPUs (AMD EPYC).", "anneals by molecular dynamics, and relaxations with a learned potential, and not DFT (129 atoms): 86 s on one shared H100.", "relaxations with a learned potential, and not DFT, 2 runs (129 to 134 atoms): 1 s each on one shared H100.", "rev-vdW-DF2 relaxation of a slab in our DFT code, 11 runs (129 to 134 atoms): 134 to 1,254 s each on 16 vCPUs (AMD EPYC, Intel Xeon).", "rev-vdW-DF2 single point on a slab in our DFT code, with a search for lower electronic states, 6 runs (129 to 134 atoms): 27 to 629 s each on 16 vCPUs (AMD EPYC, Intel Xeon).", "a search for a fragment's poses with the learned potential PET-MAD (89 atoms): 1,208 s on 16 vCPUs (AMD EPYC).", "a search for a fragment's poses among spectators with the learned potential PET-MAD (134 atoms): 1,489 s on 16 vCPUs (Intel Xeon).", "r²SCAN+rVV10 single point on a slab in our DFT code, with a search for lower electronic states, 3 runs (129 to 134 atoms): 128 to 156 s each on 16 vCPUs (AMD EPYC).", "optB88-vdW single point on a slab in our DFT code, with a search for lower electronic states, 3 runs (129 to 134 atoms): 52 to 90 s each on 16 vCPUs (AMD EPYC, Intel Xeon).", "RPBE single point on a slab in our DFT code, with a search for lower electronic states, 3 runs (129 to 134 atoms): 35 to 61 s each on 16 vCPUs (AMD EPYC, Intel Xeon).", "rev-vdW-DF2 force constants of an adsorbate by finite differences in our DFT code (134 atoms): 501 s on 16 vCPUs (AMD EPYC).", "rev-vdW-DF2 relaxation with a molecule's height held in our DFT code, with the learned potential PET-MAD choosing the steps, 2 runs (134 atoms): 342 to 402 s each on 16 vCPUs (AMD EPYC, Intel Xeon).", "rev-vdW-DF2 single point on a slab in our DFT code, with a search for lower electronic states (134 atoms): 214 s on 32 vCPUs (AMD EPYC).", "r²SCAN+rVV10 single point on a slab in our DFT code, with a search for lower electronic states (134 atoms): 230 s on 32 vCPUs (AMD EPYC).", "optB88-vdW single point on a slab in our DFT code, with a search for lower electronic states (134 atoms): 190 s on 32 vCPUs (AMD EPYC).", "RPBE single point on a slab in our DFT code, with a search for lower electronic states (134 atoms): 182 s on 32 vCPUs (AMD EPYC)."]}